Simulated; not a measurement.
{"material": "Zr on InAs(110)", "family": "semiconductors under one contact", "design": {"semiconductor": "InAs", "face": "(110)", "contact": "Zr"}, "name": "Zr on InAs(110)", "semiconductor": "InAs", "semiconductor_face": "(110)", "contact": "Zr", "contact_structure": "hcp", "contact_space_group": "P6_3/mmc", "spin": "none, so any magnetic order is left out", "terminating_element": null, "segregated_element": null, "method": "Periodic cells of alternating semiconductor and contact, each with two interfaces and its own orientation of the contact, which takes the strain. The learned potential PET-MAD chose each cell's endings and arrangement. Our DFT code then relaxed all but the semiconductor's middle in r²SCAN (PAW, 480 eV). A barrier joins r²SCAN's Fermi level to the bulk's HSE06 band edges through the electrostatic potential in that middle, with spin–orbit coupling in the valence edge. It and the interface energy are means of the cell's two interfaces. The interface energy is against the bulk semiconductor and the strained contact, whose strain energy is the learned potential's, at the chemical potentials given, which are in the middle of any range that is left free, and against the pure element for any added atoms. That with no reservoir has each cell at the potentials that favour it least, of those that the two crystals allow. A relaxation has settled once its forces are under 0.12 eV/Å and the next step promises under 0.03 eV, or once they are under 0.35 eV/Å and two steps have gained under 0.03 eV.", "check_against_measurements": {"summary": "The calculated electron barriers were compared with 84 published values, for cleanly laid metals and a few silicides on 16 semiconductors, and their difference between two semiconductors under one contact was 0.42 eV off (root mean square), or 0.38 eV without two partly finished cases. Diamond, SiC, GaN and ZnO were then set aside, as their barriers had been 0.6 to 1.2 eV off in separate checks of changing the contact, and on the other eleven it was 0.30 eV off, against 0.58 eV for predicting none, with barriers that were 0.16 eV too low on average, and nearly 0.4 eV on ZnS, ZnTe and CdTe. The difference between two contacts on one III–V crystal was worse than predicting none, and so was that between two nitrides or other such compounds on Si or Ge. On Ge, counting a later comparison, six of the seven contacts that were calculated under 0.35 eV measure 0.49 to 0.60. The ordered alloys, InAs, GaSb, AlSb, AlP, BP, BAs, BeTe, CdSe, the polar faces of CdS, compound contacts on any of these but Si and Ge, hole barriers, interface energies and the effect of changing the face are unchecked.", "properties": {"electron barrier": {"bar": "missed, with an error in a change of 0.42 eV, against a bar of 0.40 and 1.50 for predicting no change, once two partly finished cases are counted", "least_change_taken_as_resolved": "0.45 eV"}}, "failed": {"a barrier's change between two contacts on one III–V crystal": "an error in a change of 0.22 eV, against a bar of 0.40 and 0.17 for predicting no change", "a barrier's change between two nitrides or other such compounds on Si or Ge": "an error in a change of 0.36 eV, against a bar of 0.40 and 0.26 for predicting no change"}}, "notes": ["arsenic's chemical potential is against its layers as r²SCAN relaxed them, which lie much further apart than in grey arsenic", "every interface is clean and at 0 K; the search lets the outer 3 to 4 Å of each crystal mix, which for a reactive metal can take up most or all of the contact, as that may be only 11 Å thick", "the search is short and can miss the lowest arrangement, and the barriers have no image lowering or band bending", "the k-mesh is shifted to leave out the zone's centre, so states at a band's very edge aren't sampled; a negative barrier means that the Fermi level lies in the band, and its size is rough", "VASP supplied the band edges' small steps from the k-mesh to the true extrema, and the spin–orbit shift"], "caution": "Some of these results are doubtful; see the notes after them.", "electron_barrier_eV": -0.42, "hole_barrier_eV": 0.67, "hse06_band_gap_eV": 0.25, "interface_energy_J_per_m2": -1.55, "interface_energy_with_no_reservoir_J_per_m2": -1.4, "values_are": "means over the cells", "cells_without_a_result": 0, "barrier_standard_error_eV": 0.1, "barrier_standard_error_is": "from the 0.14 eV by which such a contact's cells usually scatter", "chemical_potentials_against_the_elements_eV": {"In": -0.39, "As": -0.39, "Zr": 0.0}, "cells": [{"contact_face": "(10-11)", "contact_strains_percent": [-1.7, -6.1], "area_angstrom2": 105.5, "formula": "As58In53Zr74", "electron_barrier_eV": -0.45, "hole_barrier_eV": 0.7, "interface_energy_J_per_m2": -1.6, "rough_electron_barriers_at_the_semiconductors_upper_and_lower_faces_from_the_field_in_its_middle_eV": [-0.35, -0.54], "k_mesh": [4, 2, 1], "largest_force_eV_per_angstrom": 0.047, "relaxation_settled": true, "thickest_mixed_layer_angstrom": 4.5, "contact_atoms": 74, "contact_atoms_over_3.6_angstrom_from_the_semiconductors": 28, "structure_from_the_learned_potential": {"lattice_angstrom": [[4.319, 6.108, 0.0], [-12.957, 6.108, 0.0], [-3.842, 5.587, 44.397]], "species": ["Zr", "Zr", "Zr", "Zr", "Zr", "Zr", "Zr", "Zr", "Zr", "Zr", "Zr", "Zr", "As", "As", "As", "As", "As", "Zr", "Zr", "Zr", "Zr", "Zr", "Zr", "Zr", "Zr", "As", "As", "In", "In", "Zr", "As", "Zr", "Zr", "Zr", "Zr", "As", "In", "In", "In", "As", "In", "As", "As", "As", "In", "In", "In", "As", "In", "In", "As", "As", "In", "In", "As", "In", "As", "In", "As", "In", "As", "In", "As", "In", "As", "In", "As", "In", "As", "In", "As", "In", "As", "In", "As", "In", "As", "In", "As", "In", "As", "In", "As", "In", "As", "In", "As", "In", "As", "In", "As", "In", "As", "In", "As", "In", "As", "In", "As", "In", "As", "In", "As", "As", "In", "As", "In", "In", "In", "As", "As", "In", "As", "In", "As", "As", "As", "In", "In", "In", "As", "In", "Zr", "In", "In", "In", "As", "In", "In", "As", "In", "Zr", "As", "As", "Zr", "Zr", "Zr", "As", "Zr", "Zr", "Zr", "Zr", "Zr", "Zr", "Zr", "As", "As", "Zr", "As", "Zr", "Zr", "Zr", "Zr", "Zr", "Zr", "Zr", "Zr", "Zr", "Zr", "Zr", "Zr", "Zr", "Zr", "Zr", "Zr", "Zr", "Zr", "Zr", "Zr", "Zr", "Zr", "Zr", "Zr", "Zr", "Zr", "Zr", "Zr", "Zr", "Zr", "Zr", "Zr", "Zr", "Zr", "Zr", "Zr"], "cartesian_positions_angstrom": [[0.69, 5.72, -18.03], [-6.093, 8.722, -17.978], [-4.376, 2.6, -17.917], [-5.131, 5.77, -17.576], [-2.233, 4.91, -17.802], [-10.985, 5.678, -17.646], [-9.234, 10.623, -17.802], [-8.86, 7.713, -17.616], [1.244, 2.748, -17.536], [-3.128, 8.014, -17.529], [-7.895, 4.927, -17.478], [-1.41, 1.597, -17.137], [-1.082, 6.753, -16.159], [2.099, 5.073, -15.758], [-3.035, 3.576, -15.639], [-7.626, 9.506, -15.699], [-9.629, 6.127, -15.31], [-5.867, 3.373, -15.261], [-4.816, 9.569, -15.235], [-0.453, 4.164, -14.997], [-7.002, 6.891, -14.862], [-8.307, 12.062, -14.763], [-10.082, 8.683, -14.685], [0.978, 7.263, -14.596], [-3.055, 6.827, -14.345], [-5.228, 5.457, -13.678], [-0.934, 8.008, -12.842], [2.24, 4.955, -12.848], [-0.931, 2.167, -12.801], [-7.74, 9.511, -12.836], [-4.885, 8.719, -12.769], [-9.469, 5.524, -12.664], [-3.374, 3.923, -12.654], [-6.822, 3.987, -12.095], [-0.636, 5.432, -12.093], [-9.896, 8.011, -11.849], [-12.232, 6.273, -11.718], [-6.97, 6.93, -11.558], [-3.305, 6.749, -11.218], [-4.64, 4.439, -10.046], [-2.103, 3.012, -9.994], [-8.761, 4.637, -9.92], [-8.571, 10.808, -9.676], [0.067, 4.652, -9.671], [-6.519, 9.114, -9.657], [2.226, 3.152, -9.616], [-2.461, 8.878, -9.428], [-2.136, 1.64, -7.688], [-4.409, 5.931, -7.663], [-8.627, 6.05, -7.618], [-10.74, 7.637, -7.554], [-6.472, 7.576, -7.532], [0.1, 6.137, -7.508], [0.014, 0.095, -7.488], [-2.211, 7.426, -7.35], [-6.478, 9.162, -5.399], [-8.638, 4.581, -5.399], [-6.478, 3.054, -5.399], [-4.319, 4.581, -5.399], [-10.797, 9.162, -5.399], [-8.638, 10.689, -5.399], [-2.16, 3.054, -5.399], [0.0, 4.581, -5.399], [-8.638, 6.108, -3.239], [-6.478, 7.635, -3.239], [-4.319, 6.108, -3.239], [-2.16, 7.635, -3.239], [-12.957, 6.108, -3.239], [-10.797, 7.635, -3.239], [0.0, 6.108, -3.239], [-2.16, 1.527, -3.239], [-6.478, 9.162, -1.08], [-8.638, 4.581, -1.08], [-6.478, 3.054, -1.08], [-4.319, 4.581, -1.08], [2.16, 3.054, -1.08], [-8.638, 10.689, -1.08], [-2.16, 3.054, -1.08], [0.0, 4.581, -1.08], [-8.638, 6.108, 1.08], [-6.478, 7.635, 1.08], [-4.319, 6.108, 1.08], [-2.16, 7.635, 1.08], [-12.957, 6.108, 1.08], [-10.797, 7.635, 1.08], [0.0, 6.108, 1.08], [-2.16, 1.527, 1.08], [-6.478, 9.162, 3.239], [-8.638, 4.581, 3.239], [-6.478, 3.054, 3.239], [-4.319, 4.581, 3.239], [-10.797, 9.162, 3.239], [-8.638, 10.689, 3.239], [-2.16, 3.054, 3.239], [0.0, 4.581, 3.239], [-8.638, 6.108, 5.399], [-6.478, 7.635, 5.399], [-4.319, 6.108, 5.399], [-2.16, 7.635, 5.399], [-12.957, 6.108, 5.399], [-10.797, 7.635, 5.399], [0.0, 6.108, 5.399], [-2.16, 1.527, 5.399], [-4.376, 4.472, 7.46], [-2.09, 3.165, 7.436], [-8.64, 4.518, 7.492], [-6.546, 9.205, 7.517], [-2.198, 9.05, 7.548], [-10.746, 9.164, 7.619], [0.059, 4.655, 7.679], [-8.638, 10.779, 7.688], [-4.416, 6.081, 9.456], [-2.14, 1.596, 9.503], [-8.652, 5.948, 9.702], [-2.271, 7.573, 9.719], [-6.552, 7.681, 9.784], [-10.68, 7.637, 9.844], [-12.908, 6.168, 9.925], [0.024, 6.127, 9.934], [-3.42, 9.603, 11.132], [-5.109, 4.344, 11.643], [-2.368, 2.701, 11.814], [-5.95, 6.878, 12.216], [-10.189, 8.009, 12.485], [0.89, 5.563, 12.648], [3.991, 5.868, 12.748], [-3.623, 7.612, 13.166], [-9.599, 5.274, 13.501], [-7.646, 9.413, 13.626], [0.394, 3.12, 13.892], [-3.562, 4.637, 13.806], [-6.561, 3.681, 14.021], [-0.45, 7.407, 14.21], [-7.054, 6.51, 14.547], [-1.947, 1.768, 14.574], [2.72, 4.007, 14.962], [-5.129, 8.667, 15.121], [-10.137, 7.462, 15.83], [-2.626, 6.558, 15.825], [-7.371, 11.367, 16.282], [0.338, 5.673, 16.228], [-8.565, 5.32, 16.527], [-4.356, 2.959, 16.276], [-5.568, 5.725, 16.593], [0.453, 2.378, 16.568], [3.092, 6.263, 16.582], [-2.732, 9.139, 16.659], [-7.659, 8.344, 16.729], [-1.826, 3.932, 16.695], [-4.482, 7.863, 18.386], [-2.607, 1.705, 18.43], [2.259, 4.52, 18.513], [-10.111, 7.569, 18.637], [-3.508, 4.912, 18.778], [-5.456, 10.641, 18.943], [-1.256, 7.146, 18.734], [0.104, 0.629, 19.149], [-6.47, 3.976, 19.191], [-7.262, 6.746, 19.219], [-0.519, 3.896, 19.191], [-8.037, 9.764, 19.432], [-5.826, 8.868, 21.436], [-10.92, 5.874, 21.418], [1.422, 2.847, 21.378], [0.713, 6.002, 21.15], [-4.332, 2.84, 21.127], [-5.093, 5.879, 21.428], [-8.711, 7.998, 21.804], [-9.474, 11.161, 21.724], [-1.406, 2.003, 21.613], [-2.113, 5.096, 21.637], [-2.93, 8.022, 21.402], [-7.992, 5.007, 21.787], [-7.455, 10.108, 23.869], [-12.502, 7.025, 24.006], [-0.199, 4.059, 24.039], [-0.959, 7.115, 23.861], [-5.925, 3.93, 23.802], [-6.626, 7.067, 24.082], [-10.283, 9.282, 24.352], [1.95, 6.165, 24.208], [-3.003, 3.181, 24.013], [-3.761, 6.197, 24.378], [-4.461, 9.179, 24.316], [-9.543, 6.194, 24.205]]}, "structure_relaxed_in_r2scan": {"lattice_angstrom": [[4.319, 6.108, 0.0], [-12.957, 6.108, 0.0], [-3.861, 5.446, 44.356]], "species": ["Zr", "Zr", "Zr", "Zr", "Zr", "Zr", "Zr", "Zr", "Zr", "Zr", "Zr", "Zr", "As", "As", "As", "As", "As", "Zr", "Zr", "Zr", "Zr", "Zr", "Zr", "Zr", "Zr", "As", "As", "In", "In", "Zr", "As", "Zr", "Zr", "Zr", "Zr", "As", "In", "In", "In", "As", "In", "As", "As", "As", "In", "In", "In", "As", "In", "In", "As", "As", "In", "In", "As", "In", "As", "In", "As", "In", "As", "In", "As", "In", "As", "In", "As", "In", "As", "In", "As", "In", "As", "In", "As", "In", "As", "In", "As", "In", "As", "In", "As", "In", "As", "In", "As", "In", "As", "In", "As", "In", "As", "In", "As", "In", "As", "In", "As", "In", "As", "In", "As", "As", "In", "As", "In", "In", "In", "As", "As", "In", "As", "In", "As", "As", "As", "In", "In", "In", "As", "In", "Zr", "In", "In", "In", "As", "In", "In", "As", "In", "Zr", "As", "As", "Zr", "Zr", "Zr", "As", "Zr", "Zr", "Zr", "Zr", "Zr", "Zr", "Zr", "As", "As", "Zr", "As", "Zr", "Zr", "Zr", "Zr", "Zr", "Zr", "Zr", "Zr", "Zr", "Zr", "Zr", "Zr", "Zr", "Zr", "Zr", "Zr", "Zr", "Zr", "Zr", "Zr", "Zr", "Zr", "Zr", "Zr", "Zr", "Zr", "Zr", "Zr", "Zr", "Zr", "Zr", "Zr", "Zr", "Zr", "Zr", "Zr"], "cartesian_positions_angstrom": [[0.706, 5.801, -18.008], [-6.081, 8.791, -18.023], [-4.379, 2.657, -17.874], [-5.158, 5.881, -17.65], [-2.259, 4.946, -17.829], [-10.973, 5.682, -17.617], [-9.256, 10.654, -17.816], [-8.859, 7.726, -17.614], [1.265, 2.793, -17.6], [-3.112, 8.096, -17.551], [-7.864, 4.98, -17.435], [-1.36, 1.653, -17.095], [-1.112, 6.779, -16.134], [2.101, 5.091, -15.764], [-3.04, 3.624, -15.612], [-7.602, 9.522, -15.707], [-9.615, 6.181, -15.308], [-5.854, 3.422, -15.249], [-4.78, 9.617, -15.286], [-0.435, 4.174, -15.002], [-6.97, 6.935, -14.827], [-8.321, 12.071, -14.753], [-10.104, 8.725, -14.673], [0.988, 7.284, -14.592], [-3.114, 6.8, -14.352], [-5.259, 5.425, -13.588], [-0.985, 8.016, -12.903], [2.214, 5.025, -12.881], [-0.937, 2.158, -12.838], [-7.742, 9.508, -12.78], [-4.997, 8.683, -12.875], [-9.516, 5.491, -12.683], [-3.38, 3.904, -12.635], [-6.896, 3.95, -12.066], [-0.671, 5.429, -12.185], [-9.902, 7.995, -11.873], [-12.278, 6.261, -11.716], [-7.005, 6.876, -11.476], [-3.32, 6.768, -11.226], [-4.627, 4.423, -10.035], [-2.03, 2.988, -10.032], [-8.792, 4.625, -9.923], [-8.623, 10.765, -9.68], [0.101, 4.706, -9.738], [-6.556, 9.078, -9.679], [2.173, 3.089, -9.643], [-2.497, 8.872, -9.398], [-2.112, 1.656, -7.673], [-4.409, 5.91, -7.697], [-8.627, 6.043, -7.637], [-10.749, 7.62, -7.534], [-6.47, 7.574, -7.512], [0.128, 6.139, -7.543], [0.011, 0.071, -7.513], [-2.202, 7.407, -7.337], [-6.478, 9.162, -5.399], [-8.638, 4.581, -5.399], [-6.478, 3.054, -5.399], [-4.319, 4.581, -5.399], [-10.797, 9.162, -5.399], [-8.638, 10.689, -5.399], [-2.16, 3.054, -5.399], [0.0, 4.581, -5.399], [-8.638, 6.108, -3.239], [-6.478, 7.635, -3.239], [-4.319, 6.108, -3.239], [-2.16, 7.635, -3.239], [-12.957, 6.108, -3.239], [-10.797, 7.635, -3.239], [0.0, 6.108, -3.239], [-2.16, 1.527, -3.239], [-6.478, 9.162, -1.08], [-8.638, 4.581, -1.08], [-6.478, 3.054, -1.08], [-4.319, 4.581, -1.08], [2.16, 3.054, -1.08], [-8.638, 10.689, -1.08], [-2.16, 3.054, -1.08], [0.0, 4.581, -1.08], [-8.638, 6.108, 1.08], [-6.478, 7.635, 1.08], [-4.319, 6.108, 1.08], [-2.16, 7.635, 1.08], [-12.957, 6.108, 1.08], [-10.797, 7.635, 1.08], [0.0, 6.108, 1.08], [-2.16, 1.527, 1.08], [-6.478, 9.162, 3.239], [-8.638, 4.581, 3.239], [-6.478, 3.054, 3.239], [-4.319, 4.581, 3.239], [-10.797, 9.162, 3.239], [-8.638, 10.689, 3.239], [-2.16, 3.054, 3.239], [0.0, 4.581, 3.239], [-8.638, 6.108, 5.399], [-6.478, 7.635, 5.399], [-4.319, 6.108, 5.399], [-2.16, 7.635, 5.399], [-12.957, 6.108, 5.399], [-10.797, 7.635, 5.399], [0.0, 6.108, 5.399], [-2.16, 1.527, 5.399], [-4.391, 4.487, 7.458], [-2.105, 3.17, 7.461], [-8.642, 4.536, 7.477], [-6.54, 9.206, 7.544], [-2.218, 9.04, 7.582], [-10.758, 9.172, 7.623], [0.043, 4.671, 7.656], [-8.644, 10.786, 7.675], [-4.41, 6.092, 9.484], [-2.141, 1.567, 9.491], [-8.659, 5.977, 9.695], [-2.307, 7.646, 9.793], [-6.539, 7.728, 9.82], [-10.701, 7.672, 9.842], [-12.899, 6.144, 9.975], [-0.0, 6.147, 9.948], [-3.541, 9.712, 11.231], [-5.092, 4.304, 11.607], [-2.441, 2.696, 11.802], [-5.892, 6.849, 12.236], [-10.192, 8.022, 12.514], [0.92, 5.615, 12.668], [4.017, 5.867, 12.79], [-3.565, 7.522, 13.194], [-9.605, 5.236, 13.471], [-7.635, 9.406, 13.631], [0.391, 3.225, 13.975], [-3.604, 4.628, 13.837], [-6.568, 3.681, 14.035], [-0.423, 7.482, 14.225], [-7.073, 6.493, 14.528], [-1.936, 1.868, 14.582], [2.754, 4.043, 14.982], [-5.108, 8.677, 15.096], [-10.099, 7.496, 15.845], [-2.596, 6.54, 15.809], [-7.321, 11.371, 16.267], [0.382, 5.7, 16.175], [-8.54, 5.33, 16.513], [-4.367, 3.001, 16.306], [-5.546, 5.749, 16.555], [0.486, 2.375, 16.583], [3.119, 6.28, 16.58], [-2.738, 9.103, 16.696], [-7.587, 8.347, 16.719], [-1.802, 3.976, 16.757], [-4.54, 7.864, 18.392], [-2.593, 1.726, 18.406], [2.302, 4.532, 18.53], [-10.102, 7.603, 18.645], [-3.527, 4.914, 18.813], [-5.423, 10.696, 18.969], [-1.254, 7.1, 18.679], [0.126, 0.611, 19.163], [-6.444, 3.99, 19.187], [-7.273, 6.714, 19.224], [-0.459, 3.787, 19.204], [-7.996, 9.729, 19.459], [-5.835, 8.869, 21.421], [-10.917, 5.883, 21.443], [1.379, 2.884, 21.421], [0.66, 6.008, 21.05], [-4.356, 2.83, 21.079], [-5.078, 5.878, 21.504], [-8.725, 7.923, 21.762], [-9.472, 11.13, 21.699], [-1.449, 1.95, 21.587], [-2.087, 4.996, 21.677], [-2.895, 7.959, 21.348], [-7.959, 4.973, 21.8], [-7.48, 10.084, 23.803], [-12.514, 6.991, 23.946], [-0.228, 4.045, 24.087], [-0.941, 7.126, 23.776], [-5.956, 3.918, 23.753], [-6.649, 7.066, 24.073], [-10.304, 9.144, 24.333], [1.923, 6.058, 24.129], [-3.008, 3.145, 23.998], [-3.714, 6.15, 24.409], [-4.468, 9.116, 24.25], [-9.542, 6.116, 24.197]]}}, {"contact_face": "(0001)", "contact_strains_percent": [5.9, -0.7], "area_angstrom2": 105.5, "formula": "As53In48Zr65", "electron_barrier_eV": -0.39, "hole_barrier_eV": 0.64, "interface_energy_J_per_m2": -1.5, "depth_of_the_deepest_atom_whose_bonding_differs_from_the_bulks_angstrom": 3.9, "k_mesh": [4, 2, 1], "largest_force_eV_per_angstrom": 0.09, "relaxation_settled": true, "thickest_mixed_layer_angstrom": 4.1, "contact_atoms": 65, "contact_atoms_over_3.6_angstrom_from_the_semiconductors": 23, "structure_from_the_learned_potential": {"lattice_angstrom": [[8.638, 0.0, 0.0], [0.0, 12.216, 0.0], [-2.845, -0.762, 40.285]], "species": ["Zr", "Zr", "Zr", "Zr", "Zr", "Zr", "Zr", "Zr", "Zr", "Zr", "Zr", "As", "As", "As", "As", "As", "Zr", "Zr", "Zr", "Zr", "Zr", "Zr", "Zr", "Zr", "Zr", "As", "As", "Zr", "Zr", "Zr", "In", "In", "In", "As", "In", "As", "In", "In", "In", "As", "As", "In", "As", "In", "As", "In", "As", "In", "As", "In", "As", "In", "As", "In", "As", "In", "As", "In", "As", "In", "As", "In", "As", "In", "As", "In", "As", "In", "As", "In", "As", "In", "As", "In", "As", "In", "As", "In", "As", "In", "As", "In", "As", "In", "As", "In", "As", "In", "As", "In", "As", "As", "In", "In", "As", "In", "As", "As", "In", "In", "As", "As", "In", "In", "As", "In", "As", "As", "Zr", "In", "In", "In", "As", "Zr", "In", "In", "Zr", "As", "Zr", "In", "Zr", "Zr", "Zr", "Zr", "In", "Zr", "As", "In", "As", "As", "As", "As", "As", "Zr", "Zr", "Zr", "Zr", "Zr", "Zr", "Zr", "Zr", "Zr", "Zr", "Zr", "Zr", "Zr", "Zr", "Zr", "Zr", "Zr", "Zr", "Zr", "Zr", "Zr", "Zr", "Zr", "Zr", "Zr", "Zr", "Zr", "Zr", "Zr", "Zr", "Zr", "Zr", "Zr"], "cartesian_positions_angstrom": [[7.55, 9.988, -15.198], [8.263, 1.12, -15.184], [5.765, 3.291, -15.182], [3.445, 5.544, -15.277], [1.178, 7.764, -15.146], [6.695, 6.626, -15.133], [0.351, 4.589, -15.048], [4.44, 8.861, -15.108], [2.665, 2.322, -14.98], [5.266, 12.174, -14.943], [2.088, 10.911, -14.772], [1.401, 0.647, -13.171], [4.701, 6.687, -13.156], [6.517, 1.809, -13.033], [0.406, 9.363, -12.848], [4.3, 10.762, -12.767], [6.336, 8.7, -12.57], [8.76, 6.491, -12.52], [0.3, 2.927, -12.463], [7.595, 11.673, -12.386], [6.225, 4.596, -12.426], [3.938, 1.467, -12.288], [2.884, 8.449, -12.322], [2.909, 4.728, -12.308], [1.955, 11.298, -11.112], [2.043, 6.573, -10.557], [4.624, 3.639, -10.416], [5.048, 6.743, -10.308], [6.713, 1.904, -10.254], [8.338, 8.823, -10.147], [8.353, 4.576, -10.066], [1.965, 2.274, -10.051], [5.441, 10.103, -9.906], [8.214, 11.511, -9.785], [2.727, 9.006, -9.309], [6.611, 7.914, -8.05], [4.453, 12.016, -7.703], [4.309, 5.805, -7.683], [8.511, 6.011, -7.628], [2.321, 1.478, -7.555], [6.45, 1.636, -7.584], [8.652, 0.226, -7.316], [2.146, 7.457, -7.317], [2.16, 3.054, -5.399], [0.0, 10.689, -5.399], [2.16, 9.162, -5.399], [0.0, 4.581, -5.399], [6.478, 3.054, -5.399], [4.319, 10.689, -5.399], [6.478, 9.162, -5.399], [4.319, 4.581, -5.399], [4.319, 6.108, -3.239], [2.16, 1.527, -3.239], [4.319, 12.216, -3.239], [2.16, 7.635, -3.239], [0.0, 6.108, -3.239], [6.478, 1.527, -3.239], [0.0, 12.216, -3.239], [6.478, 7.635, -3.239], [6.478, 9.162, -1.08], [4.319, 4.581, -1.08], [6.478, 3.054, -1.08], [4.319, 10.689, -1.08], [2.16, 9.162, -1.08], [0.0, 4.581, -1.08], [2.16, 3.054, -1.08], [0.0, 10.689, -1.08], [0.0, 0.0, 1.08], [6.478, 7.635, 1.08], [0.0, 6.108, 1.08], [6.478, 1.527, 1.08], [4.319, 0.0, 1.08], [2.16, 7.635, 1.08], [4.319, 6.108, 1.08], [2.16, 1.527, 1.08], [2.16, 3.054, 3.239], [0.0, 10.689, 3.239], [2.16, 9.162, 3.239], [0.0, 4.581, 3.239], [6.478, 3.054, 3.239], [4.319, 10.689, 3.239], [6.478, 9.162, 3.239], [4.319, 4.581, 3.239], [4.319, 6.108, 5.399], [2.16, 1.527, 5.399], [4.319, 0.0, 5.399], [2.16, 7.635, 5.399], [0.0, 6.108, 5.399], [6.478, 1.527, 5.399], [0.0, 0.0, 5.399], [6.478, 7.635, 5.399], [8.622, 10.494, 7.394], [6.477, 3.199, 7.464], [2.168, 3.11, 7.53], [4.316, 10.636, 7.546], [2.208, 9.083, 7.562], [4.312, 4.668, 7.612], [0.024, 4.676, 7.636], [6.42, 9.043, 7.676], [8.56, 0.089, 9.223], [6.371, 1.51, 9.472], [2.096, 1.508, 9.635], [4.238, 12.115, 9.717], [0.102, 6.269, 9.773], [2.33, 7.741, 9.866], [4.359, 5.934, 9.935], [6.553, 7.723, 10.257], [8.488, 10.522, 11.183], [2.214, 9.666, 11.869], [1.393, 2.495, 12.022], [5.334, 10.744, 12.014], [6.695, 1.787, 12.041], [0.082, 4.915, 12.109], [6.225, 5.973, 12.42], [4.192, 3.668, 12.499], [3.143, 6.968, 12.756], [7.506, 8.769, 12.895], [2.976, 11.948, 13.182], [0.239, 12.122, 13.292], [1.284, 9.564, 14.704], [0.563, 6.359, 14.38], [4.621, 9.109, 14.559], [5.55, 0.416, 14.601], [2.402, 1.809, 14.869], [7.062, 3.729, 14.455], [4.162, 5.375, 15.07], [6.523, 7.024, 15.015], [7.249, 10.446, 15.294], [8.349, 1.433, 15.479], [1.643, 4.344, 15.821], [4.785, 2.634, 15.788], [2.723, 7.567, 15.882], [3.563, 11.287, 15.927], [0.549, 11.68, 17.302], [8.24, 8.288, 17.134], [7.418, 5.193, 17.194], [5.003, 7.321, 17.506], [0.979, 2.631, 17.765], [6.639, 1.71, 17.61], [2.706, 9.552, 17.74], [5.721, 10.762, 17.706], [3.552, 0.934, 17.766], [1.733, 6.132, 17.881], [4.074, 4.144, 17.824], [5.37, 0.357, 20.222], [2.243, 11.518, 20.147], [7.857, 10.245, 19.972], [6.208, 3.68, 20.016], [3.025, 2.65, 20.262], [8.451, 1.18, 20.164], [7.157, 6.964, 19.83], [3.892, 6.026, 20.21], [0.537, 4.573, 20.166], [4.699, 9.238, 20.149], [1.472, 8.192, 20.204], [3.415, 0.576, 22.704], [0.319, 11.666, 22.803], [5.98, 10.68, 22.687], [4.24, 3.961, 22.674], [1.027, 2.771, 22.641], [6.607, 1.872, 22.667], [5.071, 7.344, 22.616], [1.847, 6.159, 22.591], [7.28, 5.114, 22.557], [2.728, 9.576, 22.676], [8.159, 8.428, 22.637]]}, "structure_relaxed_in_r2scan": {"lattice_angstrom": [[8.638, 0.0, 0.0], [0.0, 12.216, 0.0], [-2.858, -0.775, 40.264]], "species": ["Zr", "Zr", "Zr", "Zr", "Zr", "Zr", "Zr", "Zr", "Zr", "Zr", "Zr", "As", "As", "As", "As", "As", "Zr", "Zr", "Zr", "Zr", "Zr", "Zr", "Zr", "Zr", "Zr", "As", "As", "Zr", "Zr", "Zr", "In", "In", "In", "As", "In", "As", "In", "In", "In", "As", "As", "In", "As", "In", "As", "In", "As", "In", "As", "In", "As", "In", "As", "In", "As", "In", "As", "In", "As", "In", "As", "In", "As", "In", "As", "In", "As", "In", "As", "In", "As", "In", "As", "In", "As", "In", "As", "In", "As", "In", "As", "In", "As", "In", "As", "In", "As", "In", "As", "In", "As", "As", "In", "In", "As", "In", "As", "As", "In", "In", "As", "As", "In", "In", "As", "In", "As", "As", "Zr", "In", "In", "In", "As", "Zr", "In", "In", "Zr", "As", "Zr", "In", "Zr", "Zr", "Zr", "Zr", "In", "Zr", "As", "In", "As", "As", "As", "As", "As", "Zr", "Zr", "Zr", "Zr", "Zr", "Zr", "Zr", "Zr", "Zr", "Zr", "Zr", "Zr", "Zr", "Zr", "Zr", "Zr", "Zr", "Zr", "Zr", "Zr", "Zr", "Zr", "Zr", "Zr", "Zr", "Zr", "Zr", "Zr", "Zr", "Zr", "Zr", "Zr", "Zr"], "cartesian_positions_angstrom": [[7.562, 9.919, -15.188], [8.272, 1.068, -15.211], [5.773, 3.271, -15.204], [3.489, 5.561, -15.325], [1.145, 7.709, -15.12], [6.714, 6.636, -15.216], [0.384, 4.598, -14.981], [4.472, 8.881, -15.151], [2.655, 2.378, -14.953], [5.288, 12.167, -14.97], [2.032, 10.883, -14.776], [1.439, 0.639, -13.177], [4.731, 6.7, -13.214], [6.508, 1.794, -13.053], [0.43, 9.38, -12.822], [4.255, 10.805, -12.773], [6.348, 8.755, -12.58], [8.731, 6.563, -12.419], [0.304, 2.866, -12.436], [7.653, 11.68, -12.474], [6.281, 4.596, -12.483], [3.95, 1.457, -12.265], [2.904, 8.453, -12.286], [2.856, 4.666, -12.319], [1.94, 11.317, -11.063], [2.201, 6.529, -10.558], [4.659, 3.663, -10.48], [5.125, 6.727, -10.355], [6.778, 1.966, -10.252], [8.076, 9.061, -10.125], [8.45, 4.567, -10.089], [2.004, 2.311, -10.037], [5.125, 10.049, -10.03], [8.06, 11.697, -9.857], [2.451, 8.983, -9.264], [6.668, 7.936, -7.997], [4.419, 11.996, -7.783], [4.406, 5.876, -7.674], [8.547, 5.994, -7.664], [2.302, 1.478, -7.549], [6.399, 1.635, -7.58], [8.617, 0.256, -7.323], [2.193, 7.391, -7.251], [2.16, 3.054, -5.399], [0.0, 10.689, -5.399], [2.16, 9.162, -5.399], [0.0, 4.581, -5.399], [6.478, 3.054, -5.399], [4.319, 10.689, -5.399], [6.478, 9.162, -5.399], [4.319, 4.581, -5.399], [4.319, 6.108, -3.239], [2.16, 1.527, -3.239], [4.319, 12.216, -3.239], [2.16, 7.635, -3.239], [0.0, 6.108, -3.239], [6.478, 1.527, -3.239], [0.0, 12.216, -3.239], [6.478, 7.635, -3.239], [6.478, 9.162, -1.08], [4.319, 4.581, -1.08], [6.478, 3.054, -1.08], [4.319, 10.689, -1.08], [2.16, 9.162, -1.08], [0.0, 4.581, -1.08], [2.16, 3.054, -1.08], [0.0, 10.689, -1.08], [0.0, 0.0, 1.08], [6.478, 7.635, 1.08], [0.0, 6.108, 1.08], [6.478, 1.527, 1.08], [4.319, 0.0, 1.08], [2.16, 7.635, 1.08], [4.319, 6.108, 1.08], [2.16, 1.527, 1.08], [2.16, 3.054, 3.239], [0.0, 10.689, 3.239], [2.16, 9.162, 3.239], [0.0, 4.581, 3.239], [6.478, 3.054, 3.239], [4.319, 10.689, 3.239], [6.478, 9.162, 3.239], [4.319, 4.581, 3.239], [4.319, 6.108, 5.399], [2.16, 1.527, 5.399], [4.319, 0.0, 5.399], [2.16, 7.635, 5.399], [0.0, 6.108, 5.399], [6.478, 1.527, 5.399], [0.0, 0.0, 5.399], [6.478, 7.635, 5.399], [8.602, 10.503, 7.394], [6.482, 3.158, 7.511], [2.173, 3.116, 7.544], [4.325, 10.65, 7.536], [2.203, 9.113, 7.557], [4.326, 4.658, 7.597], [0.023, 4.681, 7.638], [6.409, 9.015, 7.717], [8.596, 0.079, 9.275], [6.363, 1.444, 9.506], [2.12, 1.546, 9.654], [4.212, 12.054, 9.779], [0.158, 6.328, 9.773], [2.411, 7.786, 9.862], [4.372, 5.91, 9.947], [6.572, 7.754, 10.243], [8.662, 10.451, 11.183], [2.498, 9.872, 11.801], [1.351, 2.53, 12.045], [5.541, 10.892, 12.118], [6.739, 1.936, 12.054], [0.013, 4.948, 12.101], [6.107, 5.922, 12.435], [4.158, 3.695, 12.547], [2.943, 7.069, 12.788], [7.463, 8.702, 12.804], [3.008, 12.071, 13.223], [0.272, 12.128, 13.254], [1.291, 9.483, 14.569], [0.462, 6.289, 14.43], [4.614, 9.066, 14.583], [5.701, 0.49, 14.639], [2.427, 1.863, 14.895], [7.102, 3.757, 14.515], [4.06, 5.439, 15.047], [6.447, 7.016, 15.016], [7.298, 10.41, 15.225], [8.403, 1.356, 15.518], [1.631, 4.337, 15.874], [4.808, 2.677, 15.802], [2.68, 7.585, 15.892], [3.742, 11.272, 15.888], [0.336, 11.655, 17.48], [8.146, 8.283, 17.162], [7.354, 5.136, 17.326], [4.962, 7.286, 17.549], [1.0, 2.605, 17.816], [6.659, 1.764, 17.644], [2.665, 9.618, 17.679], [5.807, 10.673, 17.726], [3.559, 0.884, 17.754], [1.732, 6.156, 17.902], [4.049, 4.125, 17.853], [5.39, 0.343, 20.206], [2.24, 11.536, 20.106], [7.85, 10.22, 20.074], [6.189, 3.66, 20.07], [3.032, 2.587, 20.245], [8.431, 1.154, 20.206], [7.137, 6.991, 19.906], [3.892, 5.972, 20.216], [0.511, 4.589, 20.153], [4.642, 9.198, 20.111], [1.453, 8.229, 20.151], [3.353, 0.568, 22.671], [0.266, 11.65, 22.837], [5.934, 10.611, 22.667], [4.216, 3.929, 22.687], [0.998, 2.762, 22.618], [6.582, 1.861, 22.692], [5.056, 7.384, 22.591], [1.831, 6.223, 22.547], [7.207, 5.073, 22.591], [2.71, 9.644, 22.647], [8.158, 8.426, 22.692]]}}], "notes_on_the_results": {"notes": ["in cells 1 and 2 the two interfaces together are rich in the semiconductor's anions, as the search could choose among a face's endings and add atoms; a real contact with fewer to draw on could have another barrier", "at electron barriers under 0.11 eV the Fermi level is inside r²SCAN's own conduction band, whose electrons may hold the barrier up", "in all of its cells the two crystals have mixed, so the interface isn't abrupt: the barrier there is that of the mixed layer found, and not of the contact's own crystal and face, and the interface energy includes the heat of that reaction, as far as this thin cell and short search let it go", "the search could add or remove atoms at the chemical potentials given, as if from a reservoir, and the interface energy includes what that gained; had the two crystals been their only source, with pure elements left over, the same cells would give −1.40 J/m², or less if those elements reacted in turn"]}, "run_times": ["structure search with the learned potential PET-MAD, 4 runs (149 to 189 atoms): 897 to 1,123 s each on 16 vCPUs (AMD EPYC).", "r²SCAN relaxation in our DFT code, 2 runs (166 to 185 atoms): 303 to 351 s each on 60 vCPUs (AMD EPYC, Intel Xeon).", "r²SCAN single point in our DFT code (185 atoms): 732 s on 60 vCPUs (AMD EPYC).", "r²SCAN single point in our DFT code (166 atoms): 108 s on 60 vCPUs (AMD EPYC)."]}